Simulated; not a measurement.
{"formula": "Ca2Fe2O5", "space_group": "Pbam", "property": "phonon spectrum", "method": {"name": "harmonic phonons by finite displacements in r²SCAN+U", "program": "Our DFT code for the forces and phonopy 4.13 for the interpolation, with our own scripts for the force constants and sums", "known_error": "In our tests of r²SCAN, 11 of 136 crystals with a measured structure had an imaginary mode, and in 7 crystals whose lowest mode was at 20i to 73i cm⁻¹, VASP's lay within 9 cm⁻¹ of it."}, "notes": ["The force constants are from frozen waves at 8 distinct wavevectors, on a superlattice that is at least 7 Å across.", "The LO–TO splitting is from Born charges and ε∞ found by perturbation theory in our DFT code with PBEsol+U, on the crystal as relaxed in PBEsol+U, with a U of 3.5 eV on Fe, so the longitudinal modes and the highest frequency are less sure than the rest.", "The zone's boundary is listed only where a wave doubles the cell.", "The dispersion's lines are in the reciprocal axes of the conventional cell, and run from Γ up to the wave that doubles the primitive cell. A point with * is interpolated, which is least sure for the lowest branches, and can make a real mode imaginary. At ζ = 0 the longitudinal modes have their shift for that direction. On a superlattice under 10 Å across, a low mode with * can be off by half or more, as one was in our test of HfVGe.", "A negative frequency is an imaginary one.", "Wavevectors q are in the reciprocal axes of the conventional cell.", "The remaining notes are on the crystal's structure and ground state.", "In our tests on oxides, the gap in r²SCAN with a U missed measured ones by 0.5 eV on average, and was about as often too wide as too narrow.", "r²SCAN+U can choose the wrong magnetic order, or give one to a crystal that really has none."], "caution": "Some of these results are doubtful; see the notes after them.", "structure": {"cell": {"a": 5.365, "b": 10.072, "c": 3.967}, "sites": [["Ca", "4g", 0.2233, 0.1167, 0], ["Fe", "4h", 0.2469, 0.3614, 0.5], ["O", "2b", 0, 0, 0.5], ["O", "4g", 0.2208, 0.3832, 0], ["O", "4h", 0.0982, 0.6939, 0.5]], "relaxed_in": "r²SCAN+U (U = 2.5 eV on Fe)", "starting_structure": "a calculated one from the Alexandria database"}, "values": {"has_imaginary_modes": true, "most_imaginary_frequency_cm-1": -82, "most_imaginary_at": "q = (0, 0, 1/2)", "highest_frequency_cm-1": 718, "optical_frequencies_at_gamma_cm-1": [58, 60, 102, 116, 124, 125, 151, 156, 158, 161, 174, 178, 179, 191, 193, 206, 223, 230, 231, 236, 236, 247, 265, 270, 270, 292, 321, 323, 338, 345, 353, 376, 382, 387, 391, 399, 400, 406, 451, 458, 491, 500, 521, 528, 542, 589, 591, 594, 666, 682, 715], "frequencies_at_zone_boundary_cm-1": {"q = (0, 0, 1/2)": [-82, -39, 18, 83, 95, 102, 106, 142, 148, 168, 174, 175, 193, 206, 208, 217, 218, 235, 248, 249, 253, 257, 267, 277, 289, 292, 303, 305, 306, 313, 322, 322, 330, 339, 377, 385, 402, 430, 436, 436, 439, 440, 442, 453, 465, 489, 491, 578, 589, 593, 628, 681, 707, 714], "q = (0, 1/2, 1/2)": [-73, -73, 71, 71, 122, 122, 125, 125, 152, 152, 175, 175, 184, 184, 192, 192, 228, 228, 246, 246, 272, 272, 280, 280, 299, 299, 303, 303, 310, 310, 317, 317, 328, 328, 381, 381, 415, 415, 434, 434, 440, 440, 444, 444, 491, 491, 515, 515, 593, 593, 666, 666, 710, 710], "q = (0, 1/2, 0)": [49, 49, 75, 75, 75, 75, 97, 97, 128, 128, 161, 161, 169, 169, 184, 184, 187, 187, 211, 211, 232, 232, 236, 236, 270, 270, 279, 279, 301, 301, 342, 342, 363, 363, 389, 389, 389, 389, 397, 397, 439, 439, 487, 487, 508, 508, 537, 537, 591, 591, 660, 660, 717, 717], "q = (1/2, 0, 0)": [61, 61, 115, 115, 125, 125, 131, 131, 148, 148, 151, 151, 164, 164, 193, 193, 212, 212, 213, 213, 225, 225, 254, 254, 260, 260, 282, 282, 289, 289, 335, 335, 354, 354, 367, 367, 374, 374, 379, 379, 461, 461, 495, 495, 518, 518, 531, 531, 589, 589, 673, 673, 701, 701], "q = (1/2, 1/2, 1/2)": [63, 63, 96, 96, 119, 119, 123, 123, 159, 159, 167, 167, 182, 182, 189, 189, 218, 218, 236, 236, 238, 238, 245, 245, 301, 301, 321, 321, 322, 322, 326, 326, 346, 346, 397, 397, 414, 414, 431, 431, 435, 435, 467, 467, 491, 491, 496, 496, 586, 586, 681, 681, 707, 707], "q = (1/2, 0, 1/2)": [75, 75, 86, 86, 119, 119, 131, 131, 146, 146, 154, 154, 191, 191, 201, 201, 206, 206, 226, 226, 249, 249, 268, 268, 296, 296, 302, 302, 325, 325, 326, 326, 348, 348, 405, 405, 411, 411, 422, 422, 446, 446, 462, 462, 492, 492, 495, 495, 586, 586, 681, 681, 707, 707], "q = (1/2, 1/2, 0)": [78, 78, 86, 86, 131, 131, 141, 141, 144, 144, 152, 152, 165, 165, 195, 195, 209, 209, 213, 213, 215, 215, 256, 256, 259, 259, 282, 282, 315, 315, 322, 322, 349, 349, 367, 367, 373, 373, 374, 374, 474, 474, 486, 486, 518, 518, 531, 531, 589, 589, 676, 676, 697, 697]}, "dispersion_cm-1": {"(ζ, 0, 0)": {"ζ = 0": [0, 0, 0, 58, 98, 102, 116, 124, 125, 151, 156, 161, 173, 178, 179, 191, 193, 206, 206, 223, 230, 231, 236, 239, 247, 265, 270, 270, 321, 323, 339, 345, 347, 353, 376, 382, 387, 391, 400, 406, 430, 453, 458, 491, 500, 521, 528, 542, 591, 594, 618, 682, 710, 715], "ζ = 1/4*": [59, 67, 70, 90, 96, 106, 132, 133, 137, 141, 151, 156, 166, 176, 186, 198, 201, 202, 210, 215, 228, 231, 241, 248, 252, 268, 276, 276, 306, 318, 329, 329, 348, 357, 374, 377, 379, 384, 385, 390, 439, 467, 477, 494, 507, 524, 525, 539, 589, 593, 637, 687, 705, 706], "ζ = 1/2": [61, 61, 115, 115, 125, 125, 131, 131, 148, 148, 151, 151, 164, 164, 193, 193, 212, 212, 213, 213, 225, 225, 254, 254, 260, 260, 282, 282, 289, 289, 335, 335, 354, 354, 367, 367, 374, 374, 379, 379, 461, 461, 495, 495, 518, 518, 531, 531, 589, 589, 673, 673, 701, 701]}, "(0, ζ, 0)": {"ζ = 0": [0, 0, 0, 59, 60, 102, 116, 124, 125, 151, 158, 161, 164, 173, 178, 179, 191, 193, 208, 223, 230, 236, 236, 247, 247, 265, 270, 270, 292, 321, 339, 345, 353, 376, 382, 387, 391, 399, 400, 405, 406, 451, 477, 491, 500, 521, 528, 542, 589, 594, 652, 666, 706, 715], "ζ = 1/4*": [32, 38, 44, 62, 62, 97, 107, 114, 124, 146, 158, 162, 164, 168, 183, 186, 189, 191, 208, 214, 226, 235, 237, 242, 266, 270, 270, 272, 295, 314, 339, 346, 356, 371, 385, 388, 390, 394, 395, 400, 423, 448, 481, 490, 502, 515, 532, 541, 589, 593, 655, 664, 710, 717], "ζ = 1/2": [49, 49, 75, 75, 75, 75, 97, 97, 128, 128, 161, 161, 169, 169, 184, 184, 187, 187, 211, 211, 232, 232, 236, 236, 270, 270, 279, 279, 301, 301, 342, 342, 363, 363, 389, 389, 389, 389, 397, 397, 439, 439, 487, 487, 508, 508, 537, 537, 591, 591, 660, 660, 717, 717]}, "(0, 0, ζ)": {"ζ = 0": [0, 0, 0, 58, 59, 102, 116, 124, 125, 151, 156, 158, 161, 173, 178, 179, 191, 193, 206, 223, 230, 231, 236, 241, 247, 265, 270, 292, 321, 323, 338, 339, 345, 353, 382, 387, 391, 399, 400, 406, 451, 458, 459, 491, 500, 521, 528, 589, 591, 594, 639, 666, 682, 715], "ζ = 1/4*": [32, 54, 77, 79, 86, 104, 112, 129, 130, 137, 148, 162, 176, 182, 195, 204, 216, 224, 226, 235, 239, 249, 252, 264, 271, 281, 287, 296, 314, 315, 318, 325, 332, 338, 390, 396, 404, 407, 422, 427, 443, 454, 456, 472, 475, 494, 495, 587, 593, 593, 634, 676, 697, 717], "ζ = 1/2": [-82, -39, 18, 83, 95, 102, 106, 142, 148, 168, 174, 175, 193, 206, 208, 217, 218, 235, 248, 249, 253, 257, 267, 277, 289, 292, 303, 305, 306, 313, 322, 322, 330, 339, 377, 385, 402, 430, 436, 436, 439, 440, 442, 453, 465, 489, 491, 578, 589, 593, 628, 681, 707, 714]}}, "density_of_states": {"bin_width_cm-1": 40, "percent_of_modes": [1, 4, 7, 9, 9, 9, 8, 9, 7, 5, 7, 6, 6, 2, 4, 0, 2, 5], "percent_imaginary": 0.7}, "mean_frequency_cm-1": null, "zero_point_energy_meV_per_atom": null, "vibrational_entropy_J_per_K_mol_atoms": null, "isochoric_heat_capacity_J_per_K_mol_atoms": null}, "ground_state": {"method": "r²SCAN+U", "program": "our DFT code", "energy_above_hull_meV_per_atom": 40, "magnetic_order": "antiferromagnetic"}, "notes_on_the_results": {"notes": ["There are imaginary modes at 2 of the 8 wavevectors that were calculated. The lowest calculated mode is 82i cm⁻¹ at q = (0, 0, 1/2). It has 73% of its kinetic energy on O and 25% on Ca. O moves furthest. So the crystal would distort at 0 K, unless zero-point motion prevents it. Heat can make such a structure stable, which harmonic phonons can't show.", "The optical frequencies at Γ are without the shift of the longitudinal modes, which takes none above the highest.", "The sums over the modes don't count as values, since they need every mode to be real. With every imaginary mode, which is 0.7% of all, taken as a real one of the same size, the sums over the zone give a mean frequency of 320 cm⁻¹, a zero-point energy of 59.6 meV per atom, and at 298 K an entropy of 21.3 and a heat capacity of 20.0 J/(K·mol of atoms). The lowest gap in the spectrum runs from 599 to 618 cm⁻¹.", "The forces are those of its calculated antiferromagnetic order at 0 K.", "The remaining notes are on the crystal's structure and ground state.", "The crystal lies 40 meV per atom above another structure of this formula, a measured one (COD 7229416) in space group Pnma."]}, "run_times": {"this_property": ["Our DFT code, r²SCAN+U single point, 79 runs (spin-polarised): from 25 s (36 atoms, 48 k-points) to 2.1 min (72 atoms, 24 k-points) on 16 vCPUs, summing to 84 min.", "Our DFT code, PBEsol+U single point (36 atoms, 24 k-points, spin-polarised): 41 s on 4 vCPUs (Intel Xeon).", "Our DFT code, PBEsol+U single point (36 atoms, 96 k-points, spin-polarised): 27 s on 16 vCPUs (Intel Xeon).", "Our DFT code, PBEsol+U relaxation (36 atoms, 24 k-points, spin-polarised, 7 steps): 24 s on 16 vCPUs (Intel Xeon).", "Our DFT code, PBEsol+U single point with band energies, 2 runs (36 atoms, 96 k-points, spin-polarised): 23 s (bands at 16 k-points) and 45 s (bands at 57 k-points) on 16 vCPUs (Intel Xeon).", "Our DFT code, PBEsol+U DFPT permittivity and Born charges with their ground state (36 atoms, 54 k-points, further k-points of its own for the field's response, spin-polarised): 3.1 min on 16 vCPUs (Intel Xeon).", "phonopy, phonon spectrum and thermal properties from given force constants (18 atoms): 4 s on 4 vCPUs (AMD EPYC).", "phonopy, phonon density of states from given force constants (18 atoms): 2 s on 4 vCPUs (AMD EPYC).", "phonopy, phonon dispersion from given force constants (18 atoms): 2 s on 4 vCPUs (AMD EPYC).", "Together these used 24 vCPU-hours."]}}